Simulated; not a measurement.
{"formula": "MgTa2O6", "space_group": "P321", "property": "lattice thermal conductivity", "of": {"temperature_K": 600}, "method": {"name": "the phonons' Boltzmann equation with three-phonon, four-phonon and isotope scattering, and wave-like tunnelling between branches, on forces from r²SCAN", "program": "The DFT code, phono3py 4.13 and FourPhonon 1.3, with our own scripts for the force constants", "known_error": "In our test of r²SCAN near 300 K on 44 crystals that are bonded in three dimensions, it lay typically 13% above single crystals' measured values and 50% above polycrystals', and one in ten was off by a factor of 2."}, "notes": ["The crystal is taken as perfectly ordered, and any mixing of its elements on one kind of site, as in a solid solution, would usually lower the conductivity, and greatly if their masses differ widely.", "The conductivity is a mean over directions, for the perfect lattice as it is at 0 K, whether or not that survives to this temperature.", "The force constants were fitted to the forces in 52 randomly displaced supercells, with Born charges found by perturbation theory with r²SCAN.", "The strongest bonds set the cubic forces' share, which says little of a loosely held atom.", "The carriers' medians are weighted by the heat that each mode carries, and that of the free path needn't be the product of the other two. These medians follow whichever modes still carry the heat, so more scattering can raise them.", "Branches are counted from the lowest at each wavevector.", "The phonons' mesh has 225 wavevectors, and a listed mode's share of the heat is that of all its equivalent wavevectors together. The modes nearest Γ also stand for the longer waves that the mesh misses, so their shares, and those of the lowest frequencies, depend on the mesh.", "Tunnelling between branches is in the conductivity, and is left out of the shares of the heat and of the medians.", "An element's sites are numbered in the order in which the structure lists them.", "Wavevectors q are in the reciprocal axes of the conventional cell.", "The values leave out spin–orbit coupling.", "The remaining notes are on the crystal's structure and ground state.", "In a wide-gap oxide of Ti, V, Nb, Ta, Mo or W, the gap in r²SCAN is typically 0 to 15% below the measured edge of absorption, by our tests."], "values": {"conductivity_W_per_m_K": 3.7, "conductivity_by_axis_W_per_m_K": {"a": 3.2, "b": 3.2, "c": 4.6}, "isotopically_pure_conductivity_W_per_m_K": 3.7, "conductivity_in_100_nm_grains_W_per_m_K": 2.8, "conductivity_by_axis_within_one_100_nm_grain_W_per_m_K": {"a": 2.5, "b": 2.5, "c": 3.5}, "frequency_below_which_heat_is_carried_in_100_nm_grains_cm-1": {"50%": 67, "90%": 226}, "percent_of_heat_by_the_lowest_three_branches_in_100_nm_grains": 64, "lattice_thermal_diffusivity_mm2_per_s": 1.1, "isochoric_heat_capacity_MJ_per_m3_K": 3.45, "heat_carriers": {"median_free_path_nm": 31, "median_speed_km_per_s": 3.1, "median_lifetime_ps": 8.2, "percent_of_heat_capacity_that_carries_half_the_heat": 0.29}, "frequency_below_which_heat_is_carried_cm-1": {"50%": 55, "90%": 155}, "percent_of_heat_by_frequency_cm-1": {"0 to 50": 33, "50 to 100": 44, "100 to 150": 12, "150 to 200": 3, "200 to 250": 1, "250 to 300": 2, "over 300": 4}, "percent_of_heat_by_branch": {"1": 30, "2": 20, "3": 25, "4": 3, "5": 2, "6": 2, "7 to 81": 18}, "modes_that_carry_the_most_heat": [{"branch": 3, "at": "q = (1/5, 0, 0)", "equivalent_wavevectors": 6, "frequency_cm-1": 56, "speed_km_per_s": 6.0, "lifetime_ps": 12, "percent_of_heat": 10.2}, {"branch": 1, "at": "q = (1/5, 0, 0)", "equivalent_wavevectors": 6, "frequency_cm-1": 31, "speed_km_per_s": 3.4, "lifetime_ps": 34, "percent_of_heat": 9.4}, {"branch": 3, "at": "q = (0, 0, 1/9)", "equivalent_wavevectors": 2, "frequency_cm-1": 52, "speed_km_per_s": 6.2, "lifetime_ps": 22, "percent_of_heat": 7.1}, {"branch": 1, "at": "q = (1/5, 0, 1/9)", "equivalent_wavevectors": 6, "frequency_cm-1": 39, "speed_km_per_s": 3.0, "lifetime_ps": 31, "percent_of_heat": 5.6}, {"branch": 1, "at": "q = (0, 1/5, 1/9)", "equivalent_wavevectors": 6, "frequency_cm-1": 39, "speed_km_per_s": 3.0, "lifetime_ps": 27, "percent_of_heat": 5.0}, {"branch": 2, "at": "q = (1/5, 0, 0)", "equivalent_wavevectors": 6, "frequency_cm-1": 34, "speed_km_per_s": 3.7, "lifetime_ps": 12, "percent_of_heat": 4.2}, {"branch": 3, "at": "q = (1/5, 0, 1/9)", "equivalent_wavevectors": 6, "frequency_cm-1": 79, "speed_km_per_s": 5.6, "lifetime_ps": 4.4, "percent_of_heat": 2.8}, {"branch": 3, "at": "q = (0, 1/5, 1/9)", "equivalent_wavevectors": 6, "frequency_cm-1": 78, "speed_km_per_s": 5.5, "lifetime_ps": 4.5, "percent_of_heat": 2.8}], "heat_capacity_weighted_anharmonic_linewidth_percent_of_frequency": 3.7, "cubic_forces_at_classical_thermal_displacements_percent_of_harmonic": 20, "four_phonon_percent_of_heat_carrying_phonons_scattering": 8, "tunnelling_percent_of_conductivity": 24}, "structure": {"cell": {"a": 8.681, "c": 4.549}, "sites": [["Mg", "1a", 0, 0, 0], ["Mg", "2d", "1/3", "2/3", 0.4937], ["Ta", "3e", 0.636, 0, 0], ["Ta", "3f", 0.301, 0, 0.5], ["O", "6g", 0.1017, 0.5414, 0.7379], ["O", "6g", 0.1095, 0.8793, 0.7647], ["O", "6g", 0.2109, 0.779, 0.2584]], "relaxed_in": "r²SCAN", "starting_structure": "a calculated one from the Alexandria database"}, "ground_state": {"method": "r²SCAN", "program": "dft", "energy_above_hull_meV_per_atom": 20, "magnetic_order": "none"}, "notes_on_the_results": {"notes": ["The conductivity would be 7% higher without four-phonon scattering, and unchanged in the relaxation-time approximation.", "Our own correction for the longest sound waves, which phono3py's mesh samples poorly, gives 17% of the conductivity.", "The grains' walls are taken to scatter every phonon. The conductivity in grains includes 0.89 W/(m K) of tunnelling, which was calculated again with the walls' scattering added to the modes' widths. The values by axis within one grain include tunnelling.", "Tunnelling isn't calculated again for the mean values without four-phonon scattering and with one isotope of each element, but is held at 0.89 W/(m K).", "By the fitted force constants, the lowest optical mode at Γ is 76 cm⁻¹, moving the atoms mostly perpendicular to c, with 96% of its kinetic energy on Ta (52% on Ta1 and 44% on Ta2); and the lowest mode of the waves that double the cell, at M, is 65 cm⁻¹, with 92% of its kinetic energy on Ta (47% on Ta1 and 45% on Ta2). A mode can be low because its atoms are heavy, so these shares needn't show which atom is held most loosely.", "A separate calculation of its harmonic spectrum, by frozen waves, found no imaginary mode at its own wavevectors.", "The remaining notes are on the crystal's structure and ground state.", "The crystal lies 20 meV per atom above another structure of this formula, one built by analogy with a form of CdTa₂O₆, in space group Pbcn.", "Another structure of this formula, a measured one (COD 2002433) in space group P4_2/mnm, lies 14 meV per atom below the crystal."]}, "run_times": {"this_property": ["Drawing of randomly displaced supercells: 3 s on 4 vCPUs (Intel Xeon).", "r²SCAN single point, 56 runs: from 9 s (81 atoms, 4 k-points) to 43 s (135 atoms, 2×2×2 k-mesh) on 16 vCPUs, summing to 18 min.", "r²SCAN DFPT permittivity and Born charges with their ground state (27 atoms, 36 k-points, further k-points of its own for the field's response): 28 s on 16 vCPUs (AMD EPYC).", "phono3py and FourPhonon, phonon Boltzmann transport with three-phonon scattering and randomly sampled four-phonon processes, after a fit of force constants to given forces (27 atoms, 225 three-phonon q-points): 5.6 min on 16 vCPUs (AMD EPYC).", "Together these used 6.4 vCPU-hours."]}}